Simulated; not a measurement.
{"formula": "SrPd2Ag4", "space_group": "I4/mmm", "property": "Bader charges", "method": {"name": "r²SCAN, with Bader's analysis of the density", "program": "our DFT code", "known_error": "In our tests on over 100 crystals, our DFT code's and VASP's mean charges of an element differed by 0.01 e in the median, and by about 0.3 e at most, in perchlorates, where our DFT code's match a calculation with all the electrons."}, "notes": ["A Bader charge is not an oxidation state: in a salt it's usually smaller, and in an alloy it also counts how the atoms share the space.", "Our own script averages the atoms' charges, and gives any maximum of the density on a bond between two like atoms of a non-metal or metalloid to those atoms.", "Electrons between the atoms, as in an electride, count as an atom's unless the density has a maximum there."], "values": {"mean_charges_e": {"Sr": 1.41, "Pd": -0.33, "Ag": -0.19}, "mean_basin_volumes_Å3": {"Sr": 17.6, "Pd": 19.1, "Ag": 19.6}}, "structure": {"cell": {"a": 7.012, "c": 5.461}, "sites": [["Sr", "2a", 0, 0, 0], ["Pd", "4d", 0, 0.5, 0.25], ["Ag", "8h", 0.3033, 0.3033, 0]], "relaxed_in": "r²SCAN", "starting_structure": "a calculated one from the Alexandria database"}, "ground_state": {"method": "r²SCAN", "program": "our DFT code", "energy_above_hull_meV_per_atom": 60, "magnetic_order": "none"}, "run_times": {"this_property": ["Our DFT code, r²SCAN single point with Bader charges (7 atoms, 9×9×9 k-mesh): 17 s on 4 vCPUs (AMD EPYC)."]}}